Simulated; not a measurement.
{"material": "amorphous SiO₂/largely crystalline HfO₂ with an oxide layer of 75% U and 25% Yb", "family": "dipole layers between amorphous silica and largely crystalline hafnia", "design": {"dopant": "U", "codopant": "Yb", "share": 25}, "added_cations_1e14_per_cm2": {"U": 5.44, "Yb": 1.81}, "method": "Learned potentials made this structure. NEP89 quenched the two films, and PET-MAD relaxed them, and then, with every mass set to 25 u, melted the middle of the stack at 5000 K, held it at 3200 K for 4.5 ps, cooled it to 1400 K in 9 ps and then to 100 K, and relaxed it. r²SCAN in VASP at 420 eV (PAW, Γ point, dipole correction) then relaxed it for up to 12 steps, towards 0.12 eV/Å. Atoms tagged 0 stayed where the potentials put them, and those tagged 2 moved as one body. A threshold shift is the vacuum step of a blank, which is the same stack with a layer of HfO₂, less this stack's. The learned potential is poor for open 4f shells, so it melted Lu in place of Yb, and only the DFT relaxation tells the two apart. There Yb is trivalent, with its 4f electrons held in the core, so their levels are left out of the gap. Our DFT code has no PAW file of Eu, Gd or Yb with 4f in the core, so VASP calculated these cells. The undoped ones are our DFT code's.", "check_against_measurements": "This method missed its check: for six elements, differences between mean shifts were 0.32 V off, where 0.25 was allowed and predicting no change gives 0.44. That supports a large change's direction, and not its size. The other quantities are unchecked. No measured shift was compared for U. No measured shift was compared for Yb.", "limits": "There is no silicon channel, gate metal or fixed charge, and the layer was put at the interface by hand. The potentials have no explicit long-range electrostatics. PET-MAD's energies favour large dipoles more than r²SCAN's do, so it probably exaggerates differences between layers. The slab's free faces can set its gap. The melt's height is fixed by an assumed volume for each oxide, which the added thickness mostly repeats.", "note": "This is one small glass. Its step scatters from glass to glass by 0.6 to 1.2 V, depending on the layer, so only the mean of many is a prediction. A state's shares are of its weight inside VASP's PAW spheres, and another division would give other shares.", "zero_of_the_shifts": "The blank only adds HfO₂ to HfO₂, which should shift nothing, yet its vacuum step lies 0.26 ± 0.05 V from that of the stack with no layer, for an unknown cause. So the zero of these shifts is unsure by about that much, and those from the blank were mostly more negative than the measured ones. This layer's mean shift is negative from the blank and positive from the stack with no layer, so the calculation doesn't show which way it moves a threshold.", "threshold_shift_of_all_cells_V": {"mean": -0.079, "standard_error": 0.065, "cells": 127, "mean_from_the_stack_with_no_layer": 0.186}, "r2SCAN": {"vacuum_step_hafnia_less_silica_eV": -0.496, "slab_gap_eV": 0.802, "highest_filled_state_shares": {"O": 0.91, "Si": 0.0, "Hf": 0.09, "U": 0.0, "Yb": 0.0}, "lowest_empty_state_shares": {"O": 0.05, "Si": 0.0, "Hf": 0.0, "U": 0.95, "Yb": 0.0}, "threshold_shift_V": -1.131, "largest_force_left_eV_per_angstrom": 0.167, "dopants": {"U": {"effective_coordination_number": 4.25, "oxygen_bond_angstrom": 2.007, "share_of_its_oxygens_on_Si": 0.31, "share_of_its_oxygens_on_Hf": 0.35}, "Yb": {"effective_coordination_number": 5.03, "oxygen_bond_angstrom": 2.172, "share_of_its_oxygens_on_Si": 0.27, "share_of_its_oxygens_on_Hf": 0.27}}, "Si_O_Si_bridges": 40, "oxygens_on_one_Si": 16, "O_O_bonds": 0}, "structure_from_the_learned_potentials": {"cell_angstrom": [10.5, 10.5, 30.0], "elements": "O O O Si O Si Si Si O O O O O O Si O Si Si O O O O O O Si O Si O O Si Si Si O Si O O O Si Si O O O O O O O O Si O O O Si O Si O O O O O O Si O Si O Si O Si O Si O Si O O O O O O O Hf O O O O O O Hf Hf Hf O Hf O Hf O O Hf O O O O O O O O O O Hf O O Hf O O O O Hf O Hf Hf O O O O Hf O Hf O O Hf O O O Hf Hf O O Hf Hf Hf Hf O Hf Hf O O Hf O O O U O U O O O U O O O Yb O O U Yb O O O O U O O O U O O", "tags": "10100011111111100111100011000101010111110011101110101110000000100111000011211211212212221111122212121121122211221111222221211221111121222221222111111111111111111111111111111", "positions_angstrom": [[7.477, 6.452, 13.03], [4.009, 0.845, 5.641], [1.346, 2.86, 12.236], [4.506, 9.771, 5.756], [3.148, 3.468, 6.108], [2.521, 4.906, 6.704], [3.823, 4.618, 9.487], [9.182, 2.967, 9.132], [6.898, 9.369, 11.597], [5.409, 1.302, 17.595], [1.842, 10.096, 11.949], [3.929, 8.528, 10.673], [6.061, 6.794, 11.124], [8.484, 2.527, 19.044], [6.09, 10.13, 12.853], [4.399, 2.02, 8.001], [7.486, 9.611, 5.947], [4.752, 1.094, 9.379], [5.566, 1.996, 10.458], [3.407, 0.537, 10.116], [8.897, 8.629, 9.8], [7.993, 0.663, 5.806], [10.472, 0.589, 6.19], [8.596, 8.468, 5.533], [0.81, 6.646, 11.081], [7.903, 3.138, 10.108], [9.773, 7.464, 6.089], [3.448, 8.718, 5.044], [9.188, 4.302, 8.218], [3.362, 9.955, 11.34], [3.411, 1.947, 6.703], [6.35, 3.402, 10.471], [0.634, 7.739, 5.199], [1.312, 3.521, 10.775], [2.069, 1.305, 7.361], [4.51, 10.274, 12.471], [4.854, 5.83, 13.367], [3.62, 9.196, 17.246], [1.122, 8.664, 15.703], [10.124, 0.873, 13.361], [2.666, 6.396, 5.996], [0.243, 10.16, 8.586], [0.888, 7.782, 9.899], [2.837, 3.472, 10.083], [0.963, 1.576, 15.506], [9.349, 5.873, 6.016], [5.73, 10.269, 9.317], [4.792, 7.245, 10.177], [3.771, 6.012, 10.336], [8.902, 1.745, 8.084], [6.597, 2.904, 15.23], [9.834, 4.478, 6.729], [5.421, 4.277, 9.446], [0.497, 10.035, 12.939], [0.105, 2.797, 9.9], [1.863, 9.152, 6.885], [10.144, 7.732, 7.665], [6.03, 9.548, 5.174], [9.42, 3.087, 5.924], [0.948, 4.583, 6.878], [9.185, 1.55, 6.484], [3.348, 5.159, 8.062], [6.127, 5.726, 12.441], [7.209, 9.273, 7.51], [2.166, 7.961, 5.77], [1.724, 7.062, 12.294], [10.314, 8.618, 9.002], [9.669, 6.552, 11.444], [1.078, 0.036, 7.246], [4.611, 9.432, 7.353], [5.838, 8.989, 8.308], [5.655, 7.423, 8.696], [1.117, 5.196, 19.077], [0.654, 7.3, 18.098], [1.763, 4.377, 24.903], [3.049, 0.997, 20.529], [3.487, 3.798, 17.99], [4.202, 0.868, 24.953], [8.332, 1.556, 14.301], [3.179, 4.183, 20.837], [1.798, 2.63, 22.946], [5.582, 2.692, 19.592], [1.762, 0.877, 24.9], [7.015, 7.872, 24.904], [0.74, 7.768, 21.251], [5.64, 4.371, 23.43], [0.391, 4.374, 23.428], [8.308, 6.12, 24.528], [8.382, 4.482, 20.759], [9.686, 0.913, 19.691], [3.5, 2.589, 15.172], [1.929, 6.099, 20.82], [3.428, 9.672, 18.814], [4.205, 4.37, 24.954], [5.639, 0.869, 23.431], [9.452, 0.873, 24.956], [5.953, 6.172, 19.262], [1.8, 9.622, 22.946], [8.606, 7.363, 19.788], [9.455, 4.372, 24.953], [6.441, 9.082, 14.046], [5.896, 9.572, 19.12], [9.771, 2.625, 23.138], [9.056, 5.138, 17.81], [1.02, 5.115, 10.616], [8.306, 9.62, 24.529], [9.776, 9.625, 23.14], [4.523, 2.62, 23.14], [1.809, 9.557, 20.751], [5.827, 0.983, 21.307], [7.05, 6.122, 22.944], [9.774, 6.122, 23.134], [0.377, 9.703, 19.344], [1.862, 2.63, 20.878], [5.87, 7.697, 21.295], [7.222, 2.591, 20.848], [8.305, 2.622, 24.53], [4.524, 9.619, 23.138], [7.051, 9.616, 22.947], [7.014, 4.374, 24.9], [1.764, 7.871, 24.897], [4.842, 0.778, 19.605], [1.8, 6.119, 22.941], [9.767, 4.163, 19.341], [8.5, 1.1, 21.167], [4.525, 6.12, 23.137], [0.388, 0.876, 23.43], [9.262, 3.297, 14.785], [1.59, 7.104, 15.634], [3.192, 8.031, 20.872], [4.76, 7.888, 19.607], [6.787, 10.298, 17.274], [9.456, 7.87, 24.95], [0.535, 2.489, 19.348], [0.391, 7.871, 23.425], [5.643, 7.869, 23.431], [3.055, 6.119, 24.526], [3.054, 2.621, 24.529], [4.204, 7.869, 24.954], [4.741, 4.501, 19.544], [3.056, 9.618, 24.528], [7.048, 2.62, 22.948], [7.011, 0.871, 24.9], [7.207, 6.193, 20.861], [8.502, 10.123, 18.482], [7.202, 8.328, 16.838], [1.103, 9.298, 14.237], [4.848, 3.185, 16.319], [10.152, 8.892, 16.388], [2.255, 5.582, 17.345], [1.34, 4.75, 13.915], [0.602, 4.403, 21.312], [3.649, 5.334, 15.895], [8.251, 7.91, 11.652], [0.655, 0.833, 21.328], [2.231, 9.508, 16.53], [6.861, 1.017, 13.082], [7.957, 4.376, 16.219], [6.373, 4.22, 11.878], [3.386, 6.166, 19.276], [1.055, 3.024, 14.486], [2.822, 6.383, 13.888], [7.981, 0.591, 15.898], [4.059, 8.004, 14.638], [4.944, 9.676, 16.406], [6.776, 6.044, 15.61], [5.696, 7.637, 15.498], [9.824, 9.064, 12.344], [4.082, 7.625, 17.417], [5.913, 4.512, 21.304], [9.494, 8.228, 18.233], [1.136, 4.271, 16.475], [6.054, 4.133, 17.452]]}, "structure_after_r2SCAN": {"cell_angstrom": [10.5, 10.5, 30.0], "elements": "O O O Si O Si Si Si O O O O O O Si O Si Si O O O O O O Si O Si O O Si Si Si O Si O O O Si Si O O O O O O O O Si O O O Si O Si O O O O O O Si O Si O Si O Si O Si O Si O O O O O O O Hf O O O O O O Hf Hf Hf O Hf O Hf O O Hf O O O O O O O O O O Hf O O Hf O O O O Hf O Hf Hf O O O O Hf O Hf O O Hf O O O Hf Hf O O Hf Hf Hf Hf O Hf Hf O O Hf O O O U O U O O O U O O O Yb O O U Yb O O O O U O O O U O O", "tags": "10100011111111100111100011000101010111110011101110101110000000100111000011211211212212221111122212121121122211221111222221211221111121222221222111111111111111111111111111111", "positions_angstrom": [[7.722, 6.359, 12.918], [4.009, 0.845, 5.641], [1.462, 2.938, 12.244], [4.506, 9.771, 5.756], [3.148, 3.468, 6.108], [2.521, 4.906, 6.704], [3.885, 4.645, 9.471], [9.217, 2.968, 9.135], [7.108, 9.559, 11.476], [5.897, 1.497, 17.555], [2.035, 10.186, 12.054], [4.04, 8.558, 10.742], [6.176, 6.9, 11.155], [8.98, 2.748, 19.034], [6.329, 10.18, 12.82], [4.399, 2.02, 8.001], [7.486, 9.611, 5.947], [4.792, 1.114, 9.369], [5.616, 2.017, 10.441], [3.484, 0.559, 10.16], [8.99, 8.543, 9.872], [7.993, 0.663, 5.806], [10.472, 0.589, 6.19], [8.596, 8.468, 5.533], [0.979, 6.73, 11.107], [7.952, 3.146, 10.126], [9.773, 7.464, 6.089], [3.448, 8.718, 5.044], [9.188, 4.302, 8.218], [3.529, 10.004, 11.402], [3.411, 1.947, 6.703], [6.392, 3.422, 10.434], [0.634, 7.739, 5.199], [1.368, 3.584, 10.771], [2.069, 1.305, 7.361], [4.732, 10.321, 12.49], [5.097, 5.95, 13.429], [4.01, 9.411, 17.243], [1.476, 8.758, 15.756], [10.396, 1.011, 13.499], [2.666, 6.396, 5.996], [0.243, 10.16, 8.586], [1.006, 7.802, 9.862], [2.884, 3.522, 10.081], [1.468, 1.63, 15.549], [9.349, 5.873, 6.016], [5.756, 10.284, 9.297], [4.88, 7.276, 10.209], [3.885, 6.02, 10.356], [8.902, 1.745, 8.084], [7.13, 3.118, 15.193], [9.834, 4.478, 6.729], [5.477, 4.281, 9.383], [0.698, 10.157, 13.034], [0.148, 2.857, 9.909], [1.863, 9.152, 6.885], [10.144, 7.732, 7.665], [6.03, 9.548, 5.174], [9.42, 3.087, 5.924], [0.948, 4.583, 6.878], [9.185, 1.55, 6.484], [3.348, 5.159, 8.062], [6.291, 5.772, 12.404], [7.209, 9.273, 7.51], [2.166, 7.961, 5.77], [1.977, 7.151, 12.256], [10.373, 8.604, 9.003], [9.89, 6.761, 11.645], [1.078, 0.036, 7.246], [4.611, 9.432, 7.353], [5.838, 8.989, 8.308], [5.655, 7.423, 8.696], [1.604, 5.367, 19.047], [1.287, 7.586, 18.322], [2.273, 4.617, 24.9], [3.536, 1.249, 20.53], [4.026, 3.978, 18.002], [4.712, 1.108, 24.95], [8.584, 1.751, 14.37], [3.649, 4.393, 20.833], [2.308, 2.87, 22.943], [6.082, 2.919, 19.565], [2.272, 1.117, 24.896], [7.525, 8.111, 24.9], [1.239, 8.016, 21.242], [6.15, 4.611, 23.426], [0.901, 4.614, 23.424], [8.818, 6.36, 24.524], [8.839, 4.686, 20.751], [10.158, 1.151, 19.705], [3.997, 2.795, 15.198], [2.384, 6.345, 20.821], [3.859, 9.937, 18.792], [4.715, 4.61, 24.95], [6.149, 1.109, 23.427], [9.962, 1.113, 24.952], [6.422, 6.381, 19.279], [2.31, 9.862, 22.942], [9.151, 7.5, 19.953], [9.965, 4.612, 24.95], [6.776, 8.946, 13.824], [6.329, 9.789, 19.112], [10.281, 2.865, 23.134], [9.589, 5.398, 17.824], [1.064, 5.183, 10.646], [8.816, 9.86, 24.526], [10.286, 9.865, 23.136], [5.033, 2.86, 23.137], [2.324, 9.808, 20.792], [6.304, 1.22, 21.287], [7.56, 6.362, 22.941], [10.284, 6.362, 23.131], [0.854, 9.946, 19.382], [2.338, 2.856, 20.897], [6.358, 7.921, 21.28], [7.7, 2.809, 20.86], [8.815, 2.862, 24.527], [5.034, 9.859, 23.134], [7.561, 9.856, 22.943], [7.524, 4.614, 24.897], [2.274, 8.111, 24.894], [5.313, 1.023, 19.607], [2.31, 6.359, 22.938], [10.239, 4.373, 19.368], [8.978, 1.333, 21.162], [5.035, 6.36, 23.134], [0.898, 1.116, 23.427], [9.777, 3.393, 14.885], [1.946, 7.193, 15.7], [3.676, 8.277, 20.848], [5.242, 8.091, 19.617], [7.177, 10.385, 17.271], [9.966, 8.11, 24.946], [1.008, 2.715, 19.377], [0.901, 8.111, 23.422], [6.153, 8.109, 23.427], [3.565, 6.359, 24.522], [3.564, 2.861, 24.525], [4.714, 8.109, 24.95], [5.23, 4.711, 19.612], [3.566, 9.858, 24.524], [7.558, 2.86, 22.944], [7.521, 1.111, 24.897], [7.676, 6.402, 20.894], [8.965, 10.212, 18.511], [7.431, 8.439, 16.747], [1.283, 9.306, 14.274], [5.364, 3.369, 16.347], [10.533, 8.93, 16.508], [2.773, 5.747, 17.392], [1.773, 4.823, 13.925], [1.082, 4.656, 21.289], [4.218, 5.59, 15.966], [8.406, 8.058, 11.805], [1.141, 1.068, 21.32], [2.609, 9.633, 16.505], [7.1, 1.028, 13.223], [8.491, 4.618, 16.225], [6.375, 4.261, 11.827], [3.868, 6.361, 19.301], [1.479, 3.081, 14.5], [3.07, 6.542, 13.882], [8.357, 0.693, 15.906], [4.343, 8.149, 14.659], [5.317, 9.876, 16.364], [7.205, 6.183, 15.532], [5.968, 7.679, 15.5], [9.958, 9.286, 12.386], [4.48, 7.835, 17.434], [6.392, 4.728, 21.314], [10.079, 8.432, 18.451], [1.71, 4.397, 16.499], [6.604, 4.344, 17.419]]}, "run_times": ["melt and quench of 2 cells with the learned potential PET-MAD, 64 runs (173 atoms): 2,969 to 5,810 s each on 4 vCPUs (AMD EPYC, Intel Xeon).", "r²SCAN relaxation in VASP, 127 runs (173 atoms): 1,730 to 6,597 s each on 16 vCPUs (AMD EPYC, Intel Xeon).", "HSE06 single point in VASP, 4 runs (173 atoms): 1,782 to 3,195 s each on 16 vCPUs (AMD EPYC, Intel Xeon).", "r²SCAN relaxation in VASP, with no result as it passed its time limit: 24,004 s on 16 vCPUs (Intel Xeon)."]}